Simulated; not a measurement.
{"material": "amorphous C₅₈H₃₂B₁₀ at 2.536 g/cm³", "nominal_atomic_percent": {"B": 10.0, "C": 58.0, "H": 32.0}, "how_its_cells_were_made": "Learned potentials (NEPs) cooled 6 melts of about 129 atoms (starting temperature 4000 K) at 35 to 560 K/ps, at the stated density. Of several coolings of each, the amorphous one of lowest energy was annealed by the learned potential PET-MAD. The amorphous ones were 6 from NEP89. VASP, in r²SCAN+rVV10 without spin, then relaxed each glass's atoms at 0 K. Springs hindered gas molecules from forming while it was hot. The density is an input. So fast a quench leaves far more dangling bonds than a real film has, and the composition may really crystallise or unmix.", "cell": "Number 2 of 6. One cell's values scatter about the glass's.", "atoms_in_the_cell": {"B": 13, "C": 74, "H": 41}, "structure": {"method": "A learned potential's quench, last relaxed in r²SCAN+rVV10 by our DFT code.", "cubic_cell_side_angstrom": 8.884, "positions_angstrom": {"B": [[5.48, 0.97, 3.52], [6.42, 1.24, 0.28], [6.3, 5.83, 4.13], [4.0, 5.14, 5.33], [5.23, 2.41, 4.55], [7.12, 7.94, 3.3], [3.42, 7.58, 7.47], [2.21, 0.07, 1.92], [7.04, 5.04, 0.82], [1.96, 3.67, 2.41], [7.19, 6.12, 6.95], [5.8, 2.68, 0.0], [5.2, 7.61, 2.68]], "C": [[4.05, 0.25, 0.43], [8.12, 3.94, 0.71], [8.06, 2.75, 1.65], [5.75, 1.44, 6.54], [1.43, 2.97, 8.48], [3.69, 0.64, 1.92], [7.19, 8.68, 7.45], [3.51, 1.3, 5.86], [7.79, 1.41, 1.03], [2.56, 5.63, 5.63], [4.37, 8.83, 3.05], [3.47, 1.5, 8.42], [4.76, 0.45, 6.1], [1.45, 1.53, 4.57], [5.12, 2.37, 2.87], [0.74, 8.63, 7.19], [7.78, 2.58, 4.9], [7.96, 1.24, 4.42], [1.32, 2.95, 4.97], [5.0, 6.4, 3.55], [6.34, 6.18, 5.66], [3.01, 2.92, 1.52], [5.06, 5.64, 7.7], [6.57, 4.32, 3.69], [6.21, 6.56, 8.11], [3.18, 8.57, 4.03], [0.3, 7.29, 5.15], [0.63, 5.22, 7.87], [5.92, 7.58, 1.35], [8.84, 3.36, 5.23], [1.34, 0.94, 7.23], [2.32, 2.11, 0.44], [3.98, 2.06, 2.13], [0.65, 8.21, 3.87], [8.56, 7.84, 2.73], [2.02, 7.97, 3.25], [0.36, 5.86, 4.71], [5.57, 3.79, 2.7], [2.14, 6.43, 3.09], [6.41, 6.39, 0.7], [5.9, 8.0, 7.89], [4.45, 2.69, 8.12], [4.76, 8.09, 6.86], [0.05, 0.97, 0.18], [1.74, 5.52, 4.34], [7.18, 4.12, 7.32], [1.55, 4.7, 1.34], [0.4, 0.76, 4.23], [8.53, 8.58, 8.2], [3.24, 7.89, 0.1], [1.97, 5.42, 7.08], [6.79, 1.2, 7.48], [5.27, 5.22, 6.24], [5.75, 0.87, 5.09], [4.12, 2.63, 5.65], [1.32, 6.09, 1.86], [1.36, 1.02, 1.05], [8.59, 4.78, 5.54], [8.32, 5.03, 6.97], [2.78, 1.03, 7.11], [5.11, 2.75, 6.73], [5.57, 8.72, 0.35], [6.47, 3.33, 4.88], [6.94, 3.75, 8.63], [0.7, 4.2, 0.16], [2.33, 6.82, 6.59], [1.12, 7.57, 6.32], [3.06, 4.43, 1.13], [2.8, 1.03, 4.57], [0.54, 1.93, 7.95], [8.8, 6.55, 2.0], [6.07, 3.87, 6.31], [6.87, 0.34, 4.23], [1.6, 4.03, 3.85]], "H": [[4.25, 6.62, 4.32], [0.52, 6.18, 8.36], [5.79, 4.03, 1.65], [7.2, 6.74, 3.76], [7.61, 4.88, 5.17], [3.45, 7.94, 4.86], [2.92, 8.83, 7.09], [4.59, 5.7, 2.86], [3.83, 3.56, 8.08], [3.58, 7.09, 0.76], [5.05, 4.8, 8.36], [3.68, 5.05, 1.75], [7.29, 2.84, 2.38], [4.12, 6.13, 7.9], [0.57, 4.1, 3.46], [0.09, 2.76, 2.25], [7.57, 4.24, 3.29], [3.41, 3.43, 5.59], [4.83, 7.32, 6.13], [1.03, 1.53, 1.97], [7.4, 8.37, 6.42], [6.04, 7.2, 5.55], [3.15, 6.23, 2.84], [8.15, 7.58, 5.34], [8.61, 7.67, 8.78], [7.69, 0.77, 1.89], [4.04, 4.54, 4.34], [8.67, 5.82, 3.81], [2.02, 3.34, 7.65], [1.73, 6.72, 1.08], [3.24, 1.76, 3.89], [8.75, 2.43, 7.27], [8.8, 8.6, 2.01], [3.41, 4.62, 0.13], [8.16, 5.77, 2.37], [7.56, 1.87, 7.2], [2.77, 5.05, 7.68], [8.41, 6.7, 1.01], [2.16, 8.02, 0.25], [4.65, 4.31, 2.87], [1.91, 3.16, 5.85]]}}, "density": {"method": "It's an input.", "g_per_cm3": 2.54}, "pressure": {"method": "The static pressure at that density, in r²SCAN+rVV10 by our DFT code.", "known_error": "It was within 1.5 GPa of VASP's in 19 films. It depends on the quench, and isn't a prediction of a deposited film's stress.", "caution": "Some of these results are doubtful; see the notes after them.", "gpa": 21.8, "notes_on_the_results": {"caution": ["At this density the quenched network is strongly compressed, so the values below aren't those of a film that is free of stress."]}}, "thermal_conductivity": {"method": "Calculated by the harmonic theory of Allen and Feldman, in r²SCAN+rVV10 without spin, by our plane-wave PAW DFT code. That relaxed the cell's atoms again at its volume, to 0.003 eV/Å, and found its force constants by perturbation theory, at 500 eV and the k-point (¼, ¼, ¼). They were interpolated to 4×4×4 wavevectors. The long-ranged forces of the Born charges are left out in this cell, where the filled and empty levels at that k-point, which may be a defect's, lie within 0.5 eV, and the levels there are smeared by 0.05 eV. A mode's diffusivity sums its couplings to the others by the heat flux, and we gave that sum's delta function a Gaussian's standard deviation of 2.7 meV, which is four spacings of the lower half of the modes. The modes have Bose–Einstein statistics, and the structure is frozen at every temperature. Anharmonicity, the long free paths of sound waves, any electrons' heat and a film's interfaces are left out.", "known_error": "It failed its check, and can read far too low. For 17 films of silicon nitride, silicon and carbon at room temperature, it gave a median 0.7 of the measured value, and 0.4 to 1.0 for eight in ten. It told them apart no better than one constant does. Hydrogenated silicon came out at a third of the measured value, and a bulk diamond-like carbon at under a tenth. Three carbon films read 0.8 to 1.5 at room temperature, and 0.4 to 0.9 at 100 K.", "cautions": ["Some of these results are doubtful; see the notes after them."], "at_300_k_w_per_m_k": 1.64, "along_x_y_and_z_at_300_k_w_per_m_k": [1.76, 1.82, 1.34], "by_temperature_w_per_m_k": {"100 K": 0.411, "150 K": 0.754, "200 K": 1.09, "250 K": 1.39, "300 K": 1.64, "400 K": 2.03, "500 K": 2.3, "600 K": 2.48}, "notes_on_the_results": {"cautions": ["In this cell, halving or doubling the Gaussian changes the value at 100 K by 31%."]}}, "run_times": ["r²SCAN+rVV10 relaxation, perturbation theory and Allen–Feldman sums in our DFT code (128 atoms): 376 s on 16 vCPUs (AMD EPYC)."]}